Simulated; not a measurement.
{"formula": "TlSrSeCl", "space_group": "R3m", "property": "spin–orbit splittings at the band edges", "method": {"name": "r²SCAN with spin–orbit coupling", "program": "dft", "known_error": "In our tests on 11 semiconductors with no atom heavier than tellurium, r²SCAN's split-off energies were typically 5% under the measured ones (in Carrier and Wei, arXiv:cond-mat/0403409), while its gaps are usually too narrow, and its spin splittings have had only one test against measurement (Sakano et al., arXiv:1205.3005)."}, "notes": ["The bands, and so the gap, were made self-consistent with spin–orbit coupling, with no atom moved.", "Coordinates of k are in the reciprocal axes of the conventional cell.", "The remaining notes are on the crystal's structure and ground state.", "Without spin–orbit coupling, the gap in r²SCAN+rVV10 of a halide of Tl or Pb is typically about 10% too narrow.", "With spin–orbit coupling a gap in r²SCAN+rVV10 is usually too narrow, so it needn't be nearer the real one than the gap without."], "values": {"r²SCAN_gap_without_the_coupling_eV": 2.88, "r²SCAN_gap_with_the_coupling_eV": 2.71, "valence_top_at": "near k = (0.02, 0.02, 1.5)", "conduction_bottom_at": "zone-boundary point k = (0, 0, 1.5)", "valence_spin_splitting_meV": 34, "valence_spin_splitting_coefficient_α_eV_Å": 0.31, "conduction_spin_splitting_meV": 0, "conduction_spin_splitting_coefficient_α_eV_Å": 0.13}, "structure": {"cell": {"a": 4.361, "c": 23.339}, "sites": [["Tl", "3a", 0, 0, 0], ["Sr", "3a", 0, 0, 0.1821], ["Se", "3a", 0, 0, 0.5895], ["Cl", "3a", 0, 0, 0.7833]], "relaxed_in": "r²SCAN+rVV10", "starting_structure": "a calculated one from the Alexandria database"}, "ground_state": {"method": "r²SCAN+rVV10", "program": "dft", "energy_above_hull_meV_per_atom": 47, "magnetic_order": "none"}, "notes_on_the_results": {"notes": ["Without the coupling, the valence edge at the zone-boundary point k = (0, 0, 1.5) has three levels within 466 meV. With it, the second pair of levels there lies 402 meV lower than the first, and the third 690 meV lower. The closest fit to one threefold level has a split-off energy of 368 meV. That doesn't count as a value, since levels so far apart may be unrelated, and fit by chance.", "Without the coupling, the conduction edge isn't a threefold level that lies clear of the other bands, so it gets no split-off energy.", "Spins at the valence edge: the band's two branches lie 34 meV apart. The edge lies 0.060 Å⁻¹ from the zone-boundary point k = (0, 0, 1.5), where time reversal makes them meet, and 8.8 meV higher than the band there. Near that point they part by 2αk, with a linear coefficient α of 0.31 eV Å across [0 0 1] and next to nothing along it. The spins circle round the point at right angles to k, in Rashba's pattern. Their component along any one axis makes up at most 50% of their squared length, with each direction of k weighted by its splitting squared. Rashba's pattern makes up 100% of the spins' squared length, with the same weights.", "Spins at the conduction edge: the band's two branches lie within 1 meV of each other. Near the zone-boundary point k = (0, 0, 1.5) they part by 2αk, with a linear coefficient α of 0.13 eV Å across [0 0 1] and next to nothing along it. The spins circle round the point at right angles to k, in Rashba's pattern. Their component along any one axis makes up at most 50% of their squared length, with each direction of k weighted by its splitting squared. Rashba's pattern makes up 100% of the spins' squared length, with the same weights."]}, "run_times": {"this_property": ["r²SCAN single point, 2 runs (4 atoms): 6 s (81 k-points) and 9 s (338 k-points) on 4 vCPUs (Intel Xeon).", "r²SCAN single point with band energies, 2 runs (4 atoms, 81 k-points): 5 s (bands at 3 k-points) and 11 s (bands at 50 k-points) on 4 vCPUs (Intel Xeon).", "r²SCAN+SOC single point with band energies (4 atoms, 81 k-points, with a search for the band edges over many further k-points): 13 s on 16 vCPUs (Intel Xeon).", "Together these used 5.5 vCPU-minutes."]}}